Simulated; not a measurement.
{"property": "capture of carriers at a defect's level", "host": "α-quartz SiO₂", "formula": "SiO2", "space_group": "P3_221", "defect": "As on a site of Si next to As on a site of Si", "symbol": "As_Si–As_Si", "level": "(+2/+1)", "series": ["Capture at the levels of As_Si–As_Si in α-quartz SiO₂", "Capture at the (+2/+1) level of As_Si in α-quartz SiO₂, alone and with a neighbouring defect"], "method": "Every value is calculated by DFT, and not measured, in our plane-wave PAW DFT code. Each is under its method's name: the screened hybrid HSE06; DD-r²SCAN, which is r²SCAN with a share of 1/ε∞ = 0.417 of unscreened exact exchange; the middle-range hybrid HISS; or plain r²SCAN, whose gap is too narrow. The cell has 144 sites, on r²SCAN's lattice, with one mean-value k-point and smooth cutoffs centred on 510 eV (HSE06 and HISS) and 540 eV (DD-r²SCAN and r²SCAN). Each charge's start came from a search of many sites, shapes and spins in r²SCAN and HSE06, on an earlier build. HSE06 relaxed those starts. To find two states that a downhill path joins, one charge's structure is then given the other charge and relaxed. Each method relaxed both states at those spins, and followed each along the line through the minima, with closed shells kept unpolarised. Lower electronic states were searched for at both minima's structures, and not at the other points. The points take a looser SCF tolerance than the default, which moved a test's energy by under 0.2 meV. Where the carrier leaves its orbital on the defect, the difference of the two curves is extended as a straight line. Levels have Kumagai and Oba's correction (Phys. Rev. B 89, 195205), and count from that method's own band edges. The ions beyond the cell are added, as a second vibration that a point charge displaces, to the relaxation energies, Huang–Rhys factors, light, barriers and cross-sections. Cross-sections follow Alkauskas, Yan and Van de Walle (Phys. Rev. B 90, 075202), on each method's anharmonic curves. All take HSE06's electron–phonon coupling with the bands within 26 meV of the edge, uncorrected for the cell's charge, and a point charge's Sommerfeld factor at HSE06's harmonic mean mass. That analysis is by our own code. There is no spin–orbit coupling, dispersion term, vibrational entropy or narrowing of the gap by vibrations.", "lab_check": {"result": "This kind missed most of the marks that were set before it was compared with measurements. Only its levels passed. The figures are HSE06's, mostly for Si, Ge and GaN, and no gate oxide or silicon nitride was checked.", "levels": "Passed in HSE06 and DD-r²SCAN, and missed in the other two. 55 of 57 were found, and missed by 0.13 eV on average (10% of the gap), and by up to 0.67. DD-r²SCAN's missed by 0.13, HISS's by 0.18 and r²SCAN's by 0.28. Differences within a host missed by 0.14 eV, which is 90% of their mean size, though those over 0.2 eV had the right sign in 93% of pairs. The only three in oxides (Ga₂O₃ and ZnO) were all about 0.4 eV too shallow (34 to 71% of their depth). HSE06's gaps of GaN and AlN are 8% too narrow, and the other hybrids' 5 to 16% too wide. Oxides' gaps may be further off.", "relaxation_energies": "Missed. 20 were too large by 0.17 eV on average (53% of the measured mean), as an offset and not a factor, and the other hybrids' were larger still. In GaN about 0.07 eV of that comes from how the measured ones are defined. Changes within a host were good to 28%, and those over 0.1 eV had the right sign in 96% of pairs. Ten phonon energies were 37% too low, largely as they leave out the ions beyond the cell.", "light": "Missed. All 16 energies were too low, by 0.45 eV on average (17%; DD-r²SCAN's missed by 12% and HISS's by 11%) and by up to 1.3 in ZnO, though changes over 0.2 eV within a host all had the right sign. Ten widths in GaN were within 11% on average, but their order was unreliable.", "cross_sections": "Missed badly. 30 of 44 got a value. The 16 that release under three times their relaxation energy were off by a median factor of 10, and by up to 10⁵. The other 14 were off by a median factor of about 6,000, and by up to 10¹⁰ or more, nearly all too low, as were all 7 at attractive centres.", "barriers": "Missed. The cross-sections' own had a value for only 11, which missed by 0.02 eV on average, or as much as their size. Of the 16 classical barriers on the curves, 8 were under 0.1 eV, and the rest were 0.12 to 2.3 eV. So a high barrier or a small cross-section here doesn't show that the real capture is slow."}, "known_error": "A random sample, of 69 levels of 25 defects, was repeated in HSE06 in a cell about twice as large, at one k-point. In gaps over 2 eV the levels moved by 0.3% of the gap on average, the relaxation energies by 1.5% of their mean and the barriers by 5% of theirs. In narrower gaps those were 1.3%, 7% and 27%, the last mostly in a few cases. Cross-sections typically moved under twofold, but at worst by over 10⁵ (in Ge). By the later, fuller set of those repeats, about one in nine distances between the minima, and one in seven Huang–Rhys factors, moved by 10% or more. Searching 26 crossings in all coordinates changed their barriers by about 20% of their mean, and lowered 5 by over 0.1 eV. In a small cell, VASP's HSE06 repeated 172 sums of the two relaxation energies to 0.3% of their mean in the wider gaps, and to 0.5% in the narrower. In one more it ended in another electronic state, and was 55% higher. A barrier that rests on an extended curve is rough. Searching 61 defects again, with three times the random moves, found a lower state at 7 of their 183 stable charges (4%).", "definitions": "Q is the mass-weighted distance along the straight line from the higher charge's minimum (x = 0) to the lower's (x = 1). A charge's relaxation energy is its energy at the other's structure above its own minimum. Its phonon energy is from the cell's curvature along Q about that minimum, and its Huang–Rhys factor counts the phonons in its relaxation. A barrier on the curves is the least classical energy at which the two states meet, with the carrier at its band's edge. Tunnelling or a crossing off the line can make a real activation energy far lower, and a repulsive centre's field adds to it. Marcus's is (released − λ)²/4λ, for the mean relaxation energy λ, where the two are within twofold. A capture is inverted if it releases more than the final charge's relaxation energy. Light's energies are vertical ones, between the level and that band's edge. They're given where they lie in the gap and both charges keep the carrier on the defect, and don't show that it glows. A width is at half height, for a Gaussian. It takes one vibration along the line for all those in the cell, and so is narrower than they would give wherever soft and stiff ones both take part. A cross-section is for direct capture by many phonons alone, into one final structure, and is the coefficient over √(3kT/m), with the density-of-states mass. It leaves out capture through excited or hydrogen-like states, other vibrations, Auger capture and light, so a real one can be far larger. The carrier is taken to be in its band, though many oxides trap holes by themselves. A host's atom between the sites, with an empty site beside it, has sometimes just swung aside by about 1 Å, with its bonds whole. A small v is a vacancy.", "notes_with_values_in_HSE06_unless_they_name_another_method": ["Some of these results are doubtful; see the notes after them."], "band_gap_eV": {"HSE06": 7.82, "DD-r²SCAN": 10.58, "HISS": 8.97, "r²SCAN": 6.61}, "level_above_valence_band_eV": {"HSE06": 3.02, "DD-r²SCAN": 4.82, "HISS": 3.88, "r²SCAN": 1.99}, "distance_between_the_minima_u½Å": {"HSE06": 5.24, "DD-r²SCAN": 5.58, "HISS": 5.49, "r²SCAN": 5.25}, "longest_move_of_an_atom_Å": {"HSE06": 0.68, "DD-r²SCAN": 0.7, "HISS": 0.68, "r²SCAN": 0.69}, "part_of_each_relaxation_energy_from_ions_beyond_the_cell_eV": 0.33, "states": [{"charge": 2, "net_spin_μB": 0, "structure_in_HSE06": "One As lies on a 4-fold site of Si, with 4 O at 1.65 to 1.72 Å. One As lies on a 4-fold site of Si, with 4 O at 1.65 to 1.72 Å. Those two atoms are 3.20 Å apart.", "relaxation_energy_eV": {"HSE06": 2.73, "DD-r²SCAN": 3.14, "HISS": 3.06, "r²SCAN": 2.49}, "phonon_energy_meV": {"HSE06": 29, "DD-r²SCAN": 29, "HISS": 29, "r²SCAN": 28}, "Huang_Rhys_factor": {"HSE06": 86.0, "DD-r²SCAN": 99.0, "HISS": 96.0, "r²SCAN": 79.0}}, {"charge": 1, "net_spin_μB": 1, "structure_in_HSE06": "One As lies on a 4-fold site of Si, with 4 O at 1.71 to 2.01 Å. One As lies on a 4-fold site of Si, with 4 O at 1.67 to 1.68 Å. Those two atoms are 3.16 Å apart.", "relaxation_energy_eV": {"HSE06": 1.92, "DD-r²SCAN": 2.44, "HISS": 2.29, "r²SCAN": 1.8}, "phonon_energy_meV": {"HSE06": 30, "DD-r²SCAN": 32, "HISS": 31, "r²SCAN": 29}, "Huang_Rhys_factor": {"HSE06": 55.0, "DD-r²SCAN": 69.0, "HISS": 65.0, "r²SCAN": 53.0}}], "electron_capture": {"reaction": "As_Si–As_Si(+2) + e⁻ → As_Si–As_Si(+1)", "centre": "attractive", "energy_released_eV": {"HSE06": 4.8, "DD-r²SCAN": 5.76, "HISS": 5.1, "r²SCAN": 4.62}, "barrier_on_the_curves_eV": {"HSE06": "not found, as the level stops moving", "DD-r²SCAN": "not found, as the level stops moving", "HISS": "not found, as the level stops moving", "r²SCAN": "not found, as the level stops moving"}, "Marcus's_barrier_eV": {"HSE06": 0.66, "DD-r²SCAN": 0.79, "HISS": 0.55, "r²SCAN": 0.71}, "emitted_light_eV": {"HSE06": 2.88, "DD-r²SCAN": 3.32, "HISS": 2.81, "r²SCAN": 2.82}, "its_width_at_0_K_eV": {"HSE06": 0.51, "r²SCAN": 0.5}, "absorbed_light_that_frees_the_carrier_eV": {"HSE06": 7.53, "DD-r²SCAN": 8.9, "HISS": 8.15}, "no_cross_section": "The curves give none."}, "hole_capture": {"reaction": "As_Si–As_Si(+1) + h⁺ → As_Si–As_Si(+2)", "centre": "repulsive", "energy_released_eV": {"HSE06": 3.02, "DD-r²SCAN": 4.82, "HISS": 3.88, "r²SCAN": 1.99}, "barrier_on_the_curves_eV": {"HSE06": 0.01, "HISS": 0.09, "r²SCAN": 0.04}, "Marcus's_barrier_eV": {"HSE06": 0.05, "DD-r²SCAN": 0.37, "HISS": 0.14, "r²SCAN": 0.0}, "emitted_light_eV": {"HSE06": 0.29, "DD-r²SCAN": 1.68, "HISS": 0.82}, "its_width_at_0_K_eV": {"DD-r²SCAN": 0.74}, "absorbed_light_that_frees_the_carrier_eV": {"HSE06": 4.94, "DD-r²SCAN": 7.26, "HISS": 6.17, "r²SCAN": 3.79}, "doubts_on_the_cross_section": "The coupling along the line is very weak, as it is where symmetry forbids it, so other vibrations, or a band just past the edge, may carry the capture. A point charge overstates the repulsion of so heavy or weakly screened a carrier.", "direct_multiphonon_cross_section_at_300_K_cm²": {"HSE06": "under 1e-24", "DD-r²SCAN": "under 1e-24", "HISS": "under 1e-24", "r²SCAN": "under 1e-24"}, "in_HSE06": {"coupling_eV_per_u½Å": 0.0027, "coupling_taken_at": "As_Si–As_Si(+2)", "Sommerfeld_factor_at_300_K": 4.2e-10}}, "agreement_between_methods": {"the_level_lies": {"in the gap's lower half": "HSE06, DD-r²SCAN, HISS and r²SCAN"}, "the_electron's_capture_is": {"inverted": "HSE06, DD-r²SCAN, HISS and r²SCAN"}, "the_hole's_capture_is": {"inverted": "HSE06, DD-r²SCAN and HISS", "not inverted": "r²SCAN"}, "range_of_λ_among_the_hybrids_as_percent_of_its_mean": 18}, "atoms_in_HSE06": {"orbital_that_takes_the_carrier": "By Löwdin's projections at x = 0.5 and one k-point, which can make like atoms differ, it has 42% on As1 (mostly s), 16% on O7 (mostly p), 15% on O4 (mostly p) and 6% on As2 (mostly s), and 1% on the half of the atoms that is furthest from the defect.", "bonds_and_near_distances_that_change_most_Å_from_+2_to_+1": ["O4–O7 2.76 → 3.61", "O7–As1 1.717 → 2.012", "O4–As1 1.656 → 1.772", "O7–As2 1.725 → 1.665", "O6–As1 1.661 → 1.718", "O2–As1 1.652 → 1.707", "O6–Si1 1.694 → 1.640"], "columns": "atom | place at x = 0, in Å from the defect's middle | move to x = 1, in Å | moments at x = 0 and 1, in μB | Bader charges likewise", "nearest_atoms": ["As1 | 0.53 -1.18 -0.94 | 0.01 0.21 -0.04 | 0.00 0.37 | 3.06 2.39", "As2 | -0.53 1.18 0.94 | -0.13 -0.04 0.10 | 0.00 0.02 | 3.06 3.01", "O1 | -1.04 2.60 0.27 | -0.01 -0.02 0.01 | 0.00 0.00 | -1.38 -1.41", "O2 | -0.52 -2.32 -1.53 | 0.06 0.06 0.01 | 0.00 0.03 | -1.38 -1.43", "O3 | 1.02 1.38 1.49 | -0.06 -0.04 -0.02 | 0.00 0.00 | -1.38 -1.42", "O4 | 1.49 -0.56 -2.13 | 0.17 -0.13 -0.19 | 0.00 0.21 | -1.38 -1.37", "O5 | -1.52 0.57 2.12 | 0.01 0.34 0.34 | 0.00 0.01 | -1.38 -1.41", "O6 | 1.45 -1.71 0.34 | 0.07 0.01 -0.11 | 0.00 0.05 | -1.38 -1.44", "O7 | -0.53 0.04 -0.35 | -0.44 -0.24 0.45 | 0.00 0.24 | -1.23 -1.11", "Si1 | 1.96 -3.21 0.94 | 0.00 0.07 -0.07 | 0.00 0.01 | 3.34 3.35"]}, "curves_in_HSE06": {"columns": "x | Q in u½Å | the cell's energy in eV above its own minimum, of As_Si–As_Si(+2) | of As_Si–As_Si(+1). Brackets mark a point that the curve leaves out, as one charge's electrons are changing their state there or before it, and a dash one that wasn't obtained.", "points": ["-0.88 | -4.61 | 2.644 | 4.485", "-0.67 | -3.52 | 1.434 | 3.288", "-0.46 | -2.39 | 0.621 | 2.470", "-0.23 | -1.21 | 0.150 | 1.939", "0.00 | 0.00 | 0.000 | 1.591", "0.17 | 0.87 | 0.075 | 1.348", "0.33 | 1.75 | 0.292 | 1.036", "0.50 | 2.62 | 0.645 | 0.664", "0.67 | 3.50 | 1.123 | 0.319", "0.83 | 4.37 | 1.711 | 0.083", "1.00 | 5.24 | 2.395 | 0.000", "1.22 | 6.39 | 3.395 | 0.145", "1.44 | 7.57 | 4.480 | 0.594", "1.68 | 8.83 | (5.641) | 1.387", "1.95 | 10.22 | (6.971) | 2.581"]}, "host_crystal": {"primitive_cell_Å": ["4.9192 0.0000 0.0000", "-2.4596 4.2602 0.0000", "0.0000 0.0000 5.4160"], "supercell_matrix": [[-2, 1, 0], [-2, -3, 0], [2, 1, 2]], "nearest_image_Å": 13, "means_over_directions_in_r²SCAN": {"optical_permittivity": 2.4, "static_permittivity": 4.5, "mean_longitudinal_optical_phonon_meV": 124}, "masses_of_one_band_and_valley_in_HSE06": {"electron": {"density_of_states": 0.49, "harmonic_mean": 0.49}, "hole": {"density_of_states": 4.2, "harmonic_mean": 3.0}}}, "notes_on_the_results": {"notes_with_values_in_HSE06_unless_they_name_another_method": ["As_Si–As_Si(+1) is never the lowest charge (a negative U), by at least 0.16 eV: +2 and 0 are equal at 2.86 eV from the valence band's edge.", "In the search for starts this pair at +2 lay above its separated parts at every Fermi level, so there it isn't bound, and would last only while they can't move.", "In HSE06, DD-r²SCAN, HISS and r²SCAN the level stops moving along the line before it reaches the conduction band. An excited state, which an extended curve may follow, or other motions could still take it there, so this doesn't show that electrons are captured slowly.", "In HSE06, DD-r²SCAN and HISS the carrier moves to other atoms on the way to the conduction band, and the curves follow it. Its first orbital might still reach the band.", "In HSE06, DD-r²SCAN, HISS and r²SCAN an atom moves by over 0.6 Å, so one straight vibration describes the change only roughly.", "A level that involves a strongly relaxed state can depend on the cell. "]}, "run_times": ["HSE06 relaxation and search for lower electronic states in our DFT code, 3 runs (144 atoms): 18 to 33 s each on one H100.", "HSE06 in our DFT code: both charges' relaxations, the points of both curves, and the searches for lower electronic states (144 atoms): 144 s on one H100.", "HSE06 relaxation of the perfect supercell, and band edges in the primitive cell, in our DFT code (144 atoms): 15 s on one H200.", "HSE06 electron–phonon couplings with the band edges in our DFT code (144 atoms): 118 s on one H100.", "DD-r²SCAN in our DFT code: both charges' relaxations, the points of both curves, and the searches for lower electronic states (144 atoms): 204 s on one H100.", "DD-r²SCAN relaxation of the perfect supercell, and band edges in the primitive cell, in our DFT code (144 atoms): 14 s on one H200.", "HISS in our DFT code: both charges' relaxations, the points of both curves, and the searches for lower electronic states (144 atoms): 182 s on one H100.", "HISS relaxation of the perfect supercell, and band edges in the primitive cell, in our DFT code (144 atoms): 24 s on one H200.", "r²SCAN in our DFT code: both charges' relaxations, the points of both curves, and the searches for lower electronic states (144 atoms): 674 s on 32 vCPUs (Intel Xeon 6975P-C).", "r²SCAN relaxation of the perfect supercell, and band edges in the primitive cell, in our DFT code (144 atoms): 10 s on 32 vCPUs (AMD EPYC)."]}